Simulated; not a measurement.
{"formula": "NaSr3MoO6", "space_group": "C2/c", "property": "effective masses", "method": {"name": "r²SCAN+U without spin–orbit coupling or phonons, as the bare bands' conductivity masses, averaged over each edge's carriers at 300 K", "program": "The DFT code and BoltzTraP2 26.3.1"}, "notes": ["A carrier's mass is the harmonic mean over directions.", "The distance to the next band is the least at one k-point, among the states within 0.1 eV of the edge.", "A density-of-states mass is that of one band with both spins which would hold as many carriers.", "The moments are held in their order, which a real crystal may have lost at 300 K. Another order, even of nearly the same energy, can halve or double a heavy mass.", "These masses can depend strongly on the U, and with the same U two codes differed by a quarter in one of our tests. Real carriers in such a crystal may hop as small polarons, which are left out.", "Coordinates of k are in the reciprocal axes of the conventional cell.", "The remaining notes are on the crystal's structure and ground state.", "The gap in r²SCAN+U may be too narrow, but a U on Mo or W can also open a gap in a crystal that is really a metal.", "r²SCAN+U can choose the wrong magnetic order, or give one to a crystal that really has none.", "A U can give moments to a compound with one d electron that really has none, as it does the metal SrVO₃, and VO₂, whose ions really pair.", "With a U, an order of the d orbitals can distort a crystal far more than it really does."], "caution": "Some of these results are doubtful; see the notes after them.", "structure": {"cell": {"a": 9.606, "b": 9.769, "c": 6.718, "beta": 91.95}, "sites": [["Na", "4e", 0, 0.7431, 0.25], ["Sr", "4e", 0, 0.3963, 0.25], ["Sr", "8f", 0.1743, 0.0706, 0.3949], ["Mo", "4c", 0.25, 0.25, 0], ["O", "8f", 0.0709, 0.1491, 0.0522], ["O", "8f", 0.1403, 0.4204, 0.9243], ["O", "8f", 0.2405, 0.1894, 0.727]], "relaxed_in": "r²SCAN+U (U = 2.7 eV on Mo)", "starting_structure": "a guess, made by putting other elements into another crystal's structure, and relaxing or resizing it with learned potentials"}, "values": {"electron_mass_mₑ": 2.1, "electron_masses_by_direction_mₑ": {"along c": 1.3, "normal to the bc plane": 1.7, "along b": 22}, "electron_density_of_states_mass_mₑ": 2.0, "effective_density_of_conduction_states_at_300_K_per_cm3": 7e+19, "conduction_bottom_at": "zone-boundary point k = (0, 1, 0)", "distance_to_the_next_conduction_band_of_its_spin_eV": 0.1, "distance_to_the_conduction_bottom_of_the_other_spin_eV": 0.49, "hole_mass_mₑ": 7.5, "hole_masses_by_direction_mₑ": {"at 13° from the normal to the bc plane": 5.9, "along b": 8.0, "at 13° from c": 9.4}, "hole_density_of_states_mass_mₑ": 5.7, "effective_density_of_valence_states_at_300_K_per_cm3": 3.4e+20, "valence_top_at": "near k = (0, 0.46, 0)", "distance_to_the_next_valence_band_of_its_spin_eV": 0.0, "distance_to_the_valence_top_of_the_other_spin_eV": 1.62}, "ground_state": {"method": "r²SCAN+U", "program": "dft", "energy_above_hull_meV_per_atom": 0, "magnetic_order": "ferromagnetic"}, "notes_on_the_results": {"notes": ["The remaining notes are on the crystal's structure and ground state.", "The crystal's relaxation began in space group R-3c with 22 atoms in the primitive cell, and didn't keep that symmetry."], "on_the_method": {"known_error": "We have no test on magnets or on bands as narrow as its holes', whose masses depend strongly on the functional and the U, and whose real carriers often hop as small polarons."}}, "run_times": {"this_property": ["r²SCAN+U single point with band energies, 6 runs (22 atoms, 128 k-points, spin-polarised): from 19 s (bands at 1 k-point) to 80 s (bands at 320 k-points) on 16 vCPUs (Intel Xeon), summing to 5.0 min.", "BoltzTraP2, band interpolation and Boltzmann transport (22 atoms, 7 bands, 564 irreducible k-points): 8 s on 4 vCPUs (AMD EPYC).", "Together these used 80 vCPU-minutes."]}}